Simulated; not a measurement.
{"formula": "MnS", "space_group": "Fm-3m", "property": "the elastic constants, and the bulk, shear and Young's moduli, in HSE06", "method": {"name": "small strains in HSE06, starting from the crystal as relaxed in HSE06", "program": "dft", "run_in": "HSE06", "as_run": ["The DFT code strained the relaxed crystal in HSE06. Its stresses aren't corrected for its coarse k-mesh, since we make no such correction for a magnetic insulator."], "in_general": "The crystal is relaxed in HSE06, with D3 dispersion if its ground state is in HSE06+D3 or has layers, chains or molecules, and strained slightly along each independent direction, in its magnetic order. Each cell's atoms are relaxed on a coarse k-mesh, and r²SCAN's change of stress on a fine one corrects for that, except in magnetic, correlated or nearly gapless insulators. The moduli are Hill's means at 0 K. The DFT code relaxes the crystal and each strained cell's atoms, and gives the stresses. Our own scripts combine them and fit the constants."}, "notes": ["The DFT code strained the relaxed crystal in HSE06. Its stresses aren't corrected for its coarse k-mesh, since we make no such correction for a magnetic insulator."], "values": {"bulk_modulus_in_HSE06_in_GPa": 83, "shear_modulus_in_HSE06_in_GPa": 47, "Young's_modulus_in_HSE06_in_GPa": 119}, "structure": {"cell": {"a": 5.206}, "sites": [["Mn", "4a", 0, 0, 0], ["S", "4b", 0.5, 0.5, 0.5]], "relaxed_in": "HSE06", "starting_structure": "a measured one from the Crystallography Open Database"}, "notes_on_the_results": {"notes": ["Elastic constants in GPa (atoms relaxed under strains of about 1%, averaged over magnetic domains): C₁₁ = 148, C₁₂ = 51.0, C₄₄ = 46.3.", "A polycrystal, by Hill's mean: bulk modulus 83.2 GPa, shear modulus 47.1 GPa, Young's modulus 119 GPa, Poisson's ratio 0.26."]}, "run_times": {"this_calculation": ["HSE06 relaxation in a fixed cell for the elastic constants, 5 runs (4 atoms, 108 k-points, spin-polarised, 1 step): 12 to 59 s each on 16 vCPUs (AMD EPYC), summing to 3.3 min."]}}